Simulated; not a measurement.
{"formula": "Ba2MgNpO6", "space_group": "Fm-3m", "property": "refractive index and optical absorption", "method": {"name": "r²SCAN by independent particles, moved to HSE06's gap, without excitons, local fields, phonons or spin–orbit coupling", "program": "our DFT code", "known_error": "We have no test on magnets, and in our tests on 54 other crystals with direct gaps over 1.2 eV, it missed the refractive index measured below the gap by 3% on average."}, "notes": ["In a magnet one shift for all transitions is crude, and those within an ion's own shell, which colour many such crystals, are missing. With Np, spin–orbit coupling could lower the edge by anything from almost nothing to about 1.2 eV, and no value from this spectrum is corrected for that. If p, d or f levels of Np form a band edge, spin–orbit coupling mixes them, which can brighten a weak or forbidden transition, though not one that parity forbids. r²SCAN misplaces the f levels of Np, so the transitions from or to them are unreliable.", "Spin–orbit coupling, which is left out, splits a partly filled f shell, and may change the gap and this spectrum markedly.", "The onsets share the error of HSE06's gap. We have no test on such magnets, and in our tests on four magnetic dioxides of actinides HSE06 missed the measured gap by 0.3 eV on average.", "The remaining notes are on the crystal's structure and ground state.", "A partly filled 5f shell has several states in r²SCAN, and a calculation can end in one that is up to 0.1 eV per atom above the lowest, with another gap and another ranking of the magnetic orders.", "The ground state's moments on neptunium are the spins alone, without the orbital moments that spin–orbit coupling brings. The real moments on neptunium, and their order, may be quite different, or they may vanish.", "r²SCAN puts the filled 5f levels of neptunium too high and the empty ones too low, so the real gap may be much wider than r²SCAN's, as it was by 1.5 to 2 eV in our tests of three dioxides.", "With spin–orbit coupling a gap in r²SCAN is usually too narrow, so it needn't be nearer the real one than the gap without.", "r²SCAN can choose the wrong magnetic order, or give one to a crystal that really has none."], "caution": "Some of these results are doubtful; see the notes after them.", "values": {"refractive_index_at_long_wavelengths": 2.01, "electronic_permittivity": 4.03, "refractive_index_at_589_nm": 2.05, "abbe_number": 33, "onset_of_direct_absorption_at_1_per_μm_eV": 4.75, "onset_above_band_gap_eV": 0.64, "onset_of_direct_absorption_at_10_per_μm_eV": 4.8, "direct_absorption_at_589_nm_per_μm": 0, "efficiency_of_an_ideal_solar_cell_0.5_μm_thick_by_direct_absorption_percent": 0.0}, "structure": {"cell": {"a": 8.355}, "sites": [["Ba", "8c", 0.25, 0.25, 0.25], ["Mg", "4a", 0, 0, 0], ["Np", "4b", 0.5, 0.5, 0.5], ["O", "24e", 0.2528, 0, 0]], "relaxed_in": "r²SCAN", "starting_structure": "a calculated one from the Alexandria database"}, "ground_state": {"method": "r²SCAN", "program": "our DFT code", "energy_above_hull_meV_per_atom": 0, "magnetic_order": "antiferromagnetic"}, "repeats": [{"of": "an absorption spectrum", "report": ["Optical spectrum by independent particles, in VASP with r²SCAN, on the structure that r²SCAN relaxed in our DFT code, without excitons, local fields, phonons or spin–orbit coupling. It takes from our DFT code what the highest bands add to ε₁. VASP's own direct gap at our DFT code's k-point is 2.35 eV, against 2.34 in our DFT code. VASP's spectrum is moved to the first run's gaps in HSE06, which weren't repeated here.", "It gives: Kane energy of the transition across the least direct gap, 0.00 eV; photon energy at which absorption reaches 1 per μm, 4.77 eV; height of the onset of absorption above the band gap, 0.66 eV; absorption coefficient at 589 nm, 0.00 per μm; spread of the onset of absorption between polarisations, 0.01 eV; refractive index at 589 nm, 2.05; birefringence at 589 nm, 0.000; electronic permittivity by independent particles, 4.05; Abbe number, 33.4; long-wave birefringence by independent particles, 0.000; limiting solar efficiency of a film 500 nm thick, 0.0%.", "The order of its spins splits polarisations that the printed crystal makes alike, so we don't rely on its spread of the onsets."]}], "notes_on_the_results": {"notes": ["Every transition is moved up by 1.82 eV, which makes the least direct gap 4.17 eV, as in HSE06. The band gap in HSE06 is 4.11 eV, and without phonons nothing is absorbed between the two.", "The transition across r²SCAN's least direct gap is forbidden or nearly so: its Kane energy 2|p|²/m is under 0.01 eV. The first transition at that point whose mean Kane energy is 1 eV or more lies 2.72 eV higher.", "Direct absorption that is under 1 per μm, but can still matter in a thick piece, begins at the least direct gap of 4.17 eV.", "The polarisations' onsets lie close together: their spread, from where one reaches 1 per μm to where all do, is 0.02 eV.", "Up to 11 eV, the mean ε₂, smoothed by 0.1 eV, has 6 peaks, of which the lowest in energy and the most prominent are 2.4 at 5.0 eV, 2.8 at 5.4 eV, 4.9 at 7.3 eV and 5.1 at 9.7 eV.", "The order of its spins splits polarisations that the given structure makes alike, so the spread of the onsets is unsure, and the birefringence may owe something to that order."]}, "run_times": {"this_property": ["Our DFT code, HSE06 single point with band energies, 2 runs (20 atoms, 32 k-points, bands at 1 k-point, spin-polarised): 1.9 to 3.5 min each on 16 vCPUs.", "Our DFT code, PBEsol+U single point, 2 runs (20 atoms, 8 k-points, spin-polarised): 7 to 10 s each on 4 vCPUs (AMD EPYC).", "Our DFT code, PBEsol+U search for the lowest filling of the orbitals (20 atoms, 8 k-points, spin-polarised, light settings): 5 s on 4 vCPUs (AMD EPYC).", "Our DFT code, r²SCAN single point with independent-particle optics, 2 runs (20 atoms, 216 k-points, spin-polarised): 28 s (1 k-point for the optics, 74 empty bands) and 12 min (106 empty bands, k·p interpolation between the k-points) on 16 vCPUs (AMD EPYC).", "Together these used 4.8 vCPU-hours."]}}